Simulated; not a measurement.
{"formula": "CoO2", "space_group": "P-3m1", "property": "band gap and magnetic moments under pressure", "method": {"name": "r²SCAN+U+rVV10 (U = 2.3 eV on Co), from cells of slightly less and more volume with the shape and atoms relaxed, at 0 K", "program": "dft", "known_error": "In our tests of r²SCAN on nine mostly stiff crystals without moments, the gap's dE/d ln V was on average 1.0 eV from the measured one and its dE/dP 7 meV per GPa, though a soft crystal's error per GPa can be many times that, and those tests say nothing of a magnet's slopes."}, "notes": ["Its molecules, chains or layers are only weakly bound to one another, so the modulus, and any slope per GPa, is rough.", "The remaining notes are on the crystal's structure and ground state.", "A real form can lie above another if it is made at high pressure or temperature. DFT can also misrank two forms, as r²SCAN puts rutile above anatase, and hcp Co above bcc.", "In our tests on oxides, the gap in r²SCAN with a U missed measured ones by 0.5 eV on average, and was about as often too wide as too narrow.", "r²SCAN+U+rVV10 can choose the wrong magnetic order, or give one to a crystal that really has none."], "caution": "The crystal's structure or ground state is in some doubt; see the notes after the results.", "values": {"gap_slope_with_pressure_meV_per_GPa": -34.4, "gap_slope_with_log_volume_eV": 1.49, "least_direct_gap_slope_with_log_volume_eV": 1.7, "log_moment_slope_with_log_volume": 0.27, "hydrostatic_bulk_modulus_GPa": 43.2}, "structure": {"cell": {"a": 2.803, "c": 4.345}, "sites": [["Co", "1a", 0, 0, 0], ["O", "2d", "1/3", "2/3", 0.2145]], "relaxed_in": "r²SCAN+U+rVV10 (U = 2.3 eV on Co)", "starting_structure": "a calculated one from the Materials Project"}, "ground_state": {"method": "r²SCAN+U+rVV10", "program": "dft", "energy_above_hull_meV_per_atom": 201, "band_gap_eV": 1.29, "magnetic_order": "antiferromagnetic", "kind_of_order_is_decided_in_this_method": false}, "notes_on_the_results": {"notes": ["With 2% less and more volume (steps of 0.02 in ln V), and the shape and atoms relaxed, in the same magnetic order, the pressure changes by +0.98 and −0.75 GPa, which is a bulk modulus of 43.2 GPa. Each 1% of volume changes a by 0.06% and c by 0.87%.", "The r²SCAN+U+rVV10 gap changes by −31 meV when squeezed and by +29 meV when stretched, so dE/d ln V is 1.49 eV and dE/dP is −34.4 meV per GPa.", "The least direct gap changes by −35 meV when squeezed and by +33 meV when stretched, so its dE/d ln V is 1.70 eV and its dE/dP is −39.2 meV per GPa.", "The integral of the spin density's size, which is 0.43 μB per atom, changes by −0.56% when squeezed and by +0.53% when stretched, so d ln m/d ln V is 0.27.", "The remaining notes are on the crystal's structure and ground state.", "Another structure of this formula, one from our own calculations in space group Pnnm, lies 86 meV per atom below the crystal.", "The magnetic order is undecided, since the states that were compared may fill their orbitals differently.", "In its magnetic order, a distortion strains the crystal by up to 0.9%, which is averaged out in the structure that is given."]}, "run_times": {"this_property": ["r²SCAN+U+rVV10 relaxation in a fixed cell, 9 runs (6 atoms, 648 k-points, spin-polarised): from 10 s (1 step) to 17 s (3 steps) on 16 vCPUs (AMD EPYC), summing to 1.9 min.", "r²SCAN+U+rVV10 single point with band energies, 3 runs (6 atoms, 648 k-points, spin-polarised): from 6 s to 10 s (both of those: bands at 108 k-points) on 16 vCPUs (AMD EPYC), summing to 25 s.", "Together these used 37 vCPU-minutes."]}}